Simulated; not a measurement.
{"formula": "Rb2Cu3CrF12", "space_group": "C2/m", "property": "relaxed structure and formation energy", "method": {"name": "r²SCAN+U (U = 3 eV on Cu and 1 eV on Cr)", "program": "dft", "known_error": "On oxides, oxysalts and halides of mono- and divalent Cu in our tests, each left out of the fit of its elements' energies, it missed measured formation enthalpies by 0.02 eV per atom on average. Its competing phases and elements may have used any of our builds. Put on one zero, their energies agreed within 0.13 meV per atom in nine of ten, but about one magnetic run in fifty ended in another state."}, "notes": ["A learned potential took the relaxation's first steps, and DFT finished it. No distortion of lower symmetry was looked for, except any that an order of spins or orbitals brings, so the crystal may be unstable against one.", "The hull is built from a list of measured and predicted phases of these elements, in the same method. Most of those were relaxed by a learned potential and then loosely by DFT, which in a few left the potential's cell as it was.", "The energies of the metals with a U, and of O₂, F₂ and Cl₂, each have a shift that is fitted to measured formation enthalpies.", "In our tests on fluorides of Cr and Co, the method favoured the metal's higher valence by about 0.2 eV per metal atom, which bears on the energy above the hull.", "A label such as Cu1 counts that element's sites, in the structure's order.", "The formation energy is relative to bcc Rb, Cu's fitted energy, Cr's fitted energy and F₂'s fitted energy.", "Our list of phases has no other structure of this formula, so none was compared.", "In our tests on five chlorides and bromides, the gap in r²SCAN with a U was up to 1.5 eV too narrow. We have tested no fluoride, whose gap may be several eV too narrow.", "r²SCAN+U can choose the wrong magnetic order, or give one to a crystal that really has none.", "With a U, an order of the d orbitals can distort a crystal far more than it really does."], "caution": "Some of these results are doubtful; see the notes after them.", "structure": {"cell": {"a": 12.067, "b": 6.941, "c": 7.672, "beta": 121.77}, "sites": [["Rb", "4i", 0.3901, 0, 0.6703], ["Cu", "2a", 0, 0, 0], ["Cu", "4e", 0.25, 0.25, 0], ["Cr", "2c", 0, 0, 0.5], ["F", "4i", 0.0706, 0, 0.3391], ["F", "4i", 0.3258, 0, 0.0783], ["F", "8j", 0.1162, 0.1876, 0.6563], ["F", "8j", 0.125, 0.2008, 0.0747]], "relaxed_in": "r²SCAN+U (U = 3 eV on Cu and 1 eV on Cr)", "before_relaxation": {"source": "a calculated one from the Alexandria database", "space_group": "R-3m", "cell": {"a": 7.266, "c": 18.096}, "sites": [["Rb", "6c", 0, 0, 0.3801], ["Cu", "9d", 0.5, 0, 0.5], ["Cr", "3a", 0, 0, 0], ["F", "18h", 0.1306, 0.8694, 0.9423], ["F", "18h", 0.132, 0.868, 0.1897]]}}, "values": {"formation_energy_eV_per_atom": -2.411, "energy_above_hull_meV_per_atom": 20, "band_gap_eV": 1.09, "gap_is_direct": false, "least_direct_gap_eV": 1.13, "density_g_per_cm3": 3.9, "volume_Å3_per_atom": 15.17, "magnetic_order": "ferrimagnetic", "kind_of_order_is_decided_in_this_method": false, "net_moment_μB_per_formula_unit": 3.0, "dimensions_of_bonding": 3, "is_polar": false, "nearest_neighbours_Å": {"Cr–F": 1.82, "Cu–F": 1.9, "Rb–F": 2.92}, "neighbours": {"Rb": "15 F (3 at 2.92 and 12 at 3.28 to 3.60 Å) [3 more F at 4.19 to 4.20 Å]", "Cu1 and Cu2": "6 F (4 at 1.90 to 1.91 and 2 at 2.27 to 2.29 Å) [CuF₆ octahedron, uneven bonds, angles 83 to 97°]", "Cr": "6 F (4 at 1.82 and 2 at 1.83 Å) [CrF₆ octahedron]", "F1 and F3": "1 Cr at 1.82 to 1.83 Å, 1 Cu at 2.27 to 2.29 Å (Cr–F–Cu 136 to 138°) and 3 Rb at 3.28 to 3.53 Å", "F2 and F4": "2 Cu at 1.90 to 1.91 Å (131 to 132° apart) and 1 Rb at 2.92 Å"}, "shortest_distances_of_other_pairs_Å": {"Cu–Cu": 3.47, "Cu–Cr": 3.83}, "lowest_mixture_of_other_formulas": [{"formula": "CuF2", "space_group": "P2_1/c", "share_of_atoms": 0.5, "formation_energy_eV_per_atom": -1.878, "structure_is_from": "the Materials Project"}, {"formula": "Rb2CrF6", "space_group": "P-3m1", "share_of_atoms": 0.5, "formation_energy_eV_per_atom": -2.983, "structure_is_from": "OQMD"}], "energy_above_that_mixture_meV_per_atom": 20}, "notes_on_the_results": {"notes": ["The crystal's structure is within 0.1 Å of space group R-3m.", "The crystal's relaxation began in space group R-3m with 18 atoms in the primitive cell, and didn't keep that symmetry.", "Through its 6 F, each Cu shares corners with 4 Cu (Cu–F–Cu 131 to 132°) and 2 Cr. Through its 6 F, Cr shares corners with 6 Cu. That count leaves out Rb.", "The magnetic order is undecided, since the lowest states are too close to rank with confidence.", "Occupations of the d shells' natural orbitals, out of 1 for each spin, with U = 1 eV on Cr and 3 eV on Cu: Cu1, majority 1.00 × 2, 0.99 × 3 and minority 1.00 × 2, 0.99, 0.98, 0.22; Cu2, majority 1.00 × 2, 0.99 × 3 and minority 1.00 × 2, 0.99 × 2, 0.21; Cr, majority 0.97, 0.96, 0.34 × 2, 0.28 and minority 0.29, 0.28, 0.19, 0.15 × 2.", "The electrons with a U may settle in several states, and this is the lowest that a search found in this cell. The orbitals with a U have less symmetry than the starting structure, and the atoms were free to follow.", "The band gap is indirect, from Γ to the zone-boundary point k = (0, 0, 0.5). Both edges of the gap belong to the majority spin. The least direct gap within one spin lies at a point near k = (0.96, 0.21, −0.13). Here k is in the reciprocal axes of the conventional cell."]}, "run_times": {"relaxation_and_ground_state": ["The learned potential PET-OMat, first guess at the structure, which DFT may not use (18 atoms): 13 s on 4 vCPUs (Intel Xeon).", "r²SCAN+U single point (18 atoms, 50 k-points, spin-polarised): 43 s on 4 vCPUs (Intel Xeon).", "r²SCAN+U search for the lowest filling of the orbitals, 3 runs (18 atoms, spin-polarised, light settings): from 40 s to 11 min (both of those: 16 k-points) on 4 vCPUs (Intel Xeon), summing to 20 min.", "r²SCAN+U single point, 12 runs (18 atoms): from 13 s (3×3×3 k-mesh, spin-polarised, light settings) to 49 s (48 k-points, spin-polarised, light settings) on 4 vCPUs (Intel Xeon), summing to 6.1 min.", "r²SCAN+U single point, 17 runs (spin-polarised): from 13 s (18 atoms, 4×4×4 k-mesh, light settings) to 96 s (36 atoms, 72 k-points) on 16 vCPUs (Intel Xeon), summing to 11 min.", "r²SCAN+U relaxation, 7 runs (spin-polarised): from 26 s (18 atoms, 135 k-points, 2 steps) to 2.1 min (18 atoms, 72 k-points, 13 steps) on 16 vCPUs (Intel Xeon), summing to 8.0 min.", "r²SCAN+U single point with band energies, 2 runs (18 atoms, 144 k-points, spin-polarised): 39 s (bands at 78 k-points) and 54 s (bands at 60 k-points) on 16 vCPUs.", "Together these used 7.2 vCPU-hours."]}}